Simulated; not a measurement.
{"formula": "C8H10N2", "space_group": "P2_1/c", "property": "Bader charges", "method": {"name": "r²SCAN+rVV10, with Bader's analysis of the density", "program": "our DFT code", "known_error": "In our tests on over 100 crystals, our DFT code's and VASP's mean charges of an element differed by 0.01 e in the median, and by about 0.3 e at most, in perchlorates, where our DFT code's match a calculation with all the electrons."}, "notes": ["Sites are numbered by element in the order of the structure's list, and are given only where an element's atoms differ by 0.05 e or more.", "A Bader charge is not an oxidation state: in a salt it's usually smaller, and in an alloy it also counts how the atoms share the space.", "Our own script averages the atoms' charges, and gives any maximum of the density on a bond between two like atoms of a non-metal or metalloid to those atoms.", "The remaining notes are on the crystal's structure and ground state.", "In a crystal of molecules, the gap in r²SCAN+rVV10 was typically 35 to 45% narrower than by G₀W₀ in our tests."], "structure": {"cell": {"a": 6.477, "b": 6.722, "c": 8.714, "beta": 116.28}, "sites": [["C", "4e", 0.0514, 0.0495, 0.2292], ["C", "4e", 0.2876, 0.0722, 0.359], ["C", "4e", 0.3021, 0.0374, 0.5381], ["C", "4e", 0.4518, 0.5664, 0.8251], ["H", "4e", 0.1871, 0.1412, 0.5589], ["H", "4e", 0.243, 0.6136, 0.0442], ["H", "4e", 0.3351, 0.2275, 0.3524], ["H", "4e", 0.3979, 0.7203, 0.8267], ["H", "4e", 0.4399, 0.5364, 0.6982], ["N", "4e", 0.1379, 0.5314, 0.3717]], "relaxed_in": "r²SCAN+rVV10", "starting_structure": "a measured one from the Crystallography Open Database"}, "values": {"mean_charges_e": {"C": 0.28, "H": 0.05, "N": -1.33}, "charges_of_unlike_sites_e": {"C1": 0.94, "C2": 0.12, "C3": 0.02, "C4": 0.01, "H1": 0.03, "H2": 0.03, "H3": 0.09, "H4": 0.04, "H5": 0.05}, "mean_basin_volumes_Å3": {"C": 8.2, "H": 6.1, "N": 21.8}}, "ground_state": {"method": "r²SCAN+rVV10", "program": "our DFT code", "energy_above_hull_meV_per_atom": 176, "magnetic_order": "none"}, "notes_on_the_results": {"notes": ["The remaining notes are on the crystal's structure and ground state.", "Its volume ends 9% smaller than in the measured structure from which it began. The calculation leaves out thermal and zero-point expansion."]}, "run_times": {"this_property": ["Our DFT code, r²SCAN+rVV10 single point with Bader charges (40 atoms, 120 k-points): 13 s on 16 vCPUs (AMD EPYC)."]}}